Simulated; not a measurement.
{"formula": "MoIr", "space_group": "Pmma", "property": "pair of antisites", "of": {"defect": "Ir and Mo on each other's sites", "charge": 0}, "method": {"name": "r²SCAN supercell, relaxed in a fixed cell", "program": "dft", "known_error": "It wasn't checked against measurement; in seven tests a larger cell changed it by up to 0.34 eV, and may change it by more where the two atoms aren't neighbours or leave their sites."}, "notes": ["Two nearby atoms of unlike elements, from among Ir and Mo, were exchanged in a supercell of 48 atoms that repeats every 9.6 Å, and all atoms were relaxed in the fixed cell.", "The values leave out spin–orbit coupling."], "structure": {"cell": {"a": 4.43, "b": 2.76, "c": 4.819}, "sites": [["Mo", "2e", 0.25, 0, 0.1707], ["Ir", "2f", 0.25, 0.5, 0.6756]], "relaxed_in": "r²SCAN", "starting_structure": "a measured one from the Crystallography Open Database"}, "values": {"energy_to_exchange_two_nearby_atoms_eV": 1.27}, "ground_state": {"method": "r²SCAN", "program": "dft", "energy_above_hull_meV_per_atom": 0, "magnetic_order": "none"}, "notes_on_the_results": {"notes": ["The cheapest pair is Ir–Mo (2.71 Å), whose exchange takes 1.27 eV.", "The mean distance to the atoms that were nearest to each site goes from 2.75 to 2.77 Å with Mo on Ir's site (7 Mo and 5 Ir, which end at 2.67 to 2.87 Å) and from 2.75 to 2.74 Å with Ir on Mo's site (5 Mo and 7 Ir).", "A learned potential (PET-OMat) gave DFT its first guesses, and found no other low minimum by pushing the atoms around this pair, leaving aside any in which it goes back. Also relaxed: Ir–Mo (2.76 Å), 0.03 eV higher; Ir–Mo (2.80 Å), 0.07 eV higher."]}, "run_times": {"this_property": ["The learned potential PET-OMat, relaxations of a supercell with an antisite pair (48 atoms, 3 defect positions): 21 s on 16 vCPUs (AMD EPYC).", "r²SCAN relaxation in a fixed cell, 4 runs (48 atoms, 3×3×3 k-mesh): from 57 s (4 steps) to 81 s (5 steps) on 16 vCPUs (AMD EPYC), summing to 4.5 min.", "r²SCAN single point, 9 runs (48 atoms): from 69 s (3×3×3 k-mesh, spin-polarised) to 4.1 min (6×6×6 k-mesh) on 16 vCPUs (AMD EPYC), summing to 20 min.", "r²SCAN single point, 2 runs (4 atoms): 5 s (324 k-points) and 16 s (2,592 k-points) on 4 vCPUs (AMD EPYC).", "Together these used 6.6 vCPU-hours.", "Its runs, timed or not, include those on the perfect crystal."]}}